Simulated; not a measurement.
{"formula": "Rb2TlZn2F7", "space_group": "I4/mmm", "property": "refractive index and optical absorption", "method": {"name": "r²SCAN by independent particles, moved to HSE06's gap, without excitons, local fields, phonons or spin–orbit coupling", "program": "dft", "known_error": "In our tests on 54 crystals with direct gaps over 1.2 eV, it missed the refractive index measured below the gap by 3% on average, while Abbe numbers were about a quarter too high, and absorption near the edge was often only half the measured."}, "notes": ["If p, d or f levels of Tl form a band edge, spin–orbit coupling mixes them, which can shrink the spread between polarisations.", "The onsets rest on HSE06's gap, which is too narrow in such halides, and leave out excitons, which lower a real edge and so take back part of that error. In our tests on five, that gap lay from 1.5 eV under the measured edge of absorption to 0.3 above it.", "In our tests on five halides of Tl or Pb, HSE06's gap with the coupling was 0.4 to 1.0 eV narrower than the measured one.", "Coordinates of k are in the reciprocal axes of the conventional cell.", "The remaining notes are on the crystal's structure and ground state.", "Without spin–orbit coupling, the gap in r²SCAN of a halide of Tl or Pb is typically about 10% too narrow."], "caution": "Some of these results are doubtful; see the notes after them.", "structure": {"cell": {"a": 4.128, "c": 21.912}, "sites": [["Rb", "4e", 0, 0, 0.1852], ["Tl", "2a", 0, 0, 0], ["Zn", "4e", 0, 0, 0.4061], ["F", "2b", 0, 0, 0.5], ["F", "4e", 0, 0, 0.3144], ["F", "8g", 0, 0.5, 0.0943]], "relaxed_in": "r²SCAN", "starting_structure": "a calculated one from the Alexandria database"}, "values": {"refractive_index_at_long_wavelengths": 1.62, "electronic_permittivity": 2.63, "refractive_index_at_589_nm": 1.64, "birefringence_at_long_wavelengths": 0.003, "birefringence_at_589_nm": 0.004, "abbe_number": 48, "onset_of_direct_absorption_at_1_per_μm_eV": 5.84, "onset_above_band_gap_eV": 0.37, "onset_of_direct_absorption_at_10_per_μm_eV": 5.86, "direct_absorption_at_589_nm_per_μm": 0, "efficiency_of_an_ideal_solar_cell_0.5_μm_thick_by_direct_absorption_percent": 0.0}, "ground_state": {"method": "r²SCAN", "program": "dft", "energy_above_hull_meV_per_atom": 17, "magnetic_order": "none"}, "notes_on_the_results": {"notes": ["Every transition is moved up by 0.72 eV, which makes the least direct gap 5.84 eV, as in HSE06. The band gap in HSE06 is 5.46 eV, and without phonons nothing is absorbed between the two.", "The transition across r²SCAN's least direct gap, at the zone-boundary point k = (0.5, 0, 0.5), is allowed: its Kane energy 2|p|²/m is 3.15 eV, as a mean over polarisations (4.7 across c and 0.00 along c).", "Some polarisation reaches 1 per μm at 5.84 eV, and at 6.28 eV all of them do, a spread of 0.44 eV. By axis, it is first reached at 5.84 eV across c and 6.28 eV along c.", "Up to 13 eV, the mean ε₂, smoothed by 0.1 eV, has peaks of 1.7 at 7.0 eV, 2.7 at 8.2 eV, 1.8 at 9.3 eV and 1.7 at 10.1 eV.", "Spin–orbit coupling, which is left out, narrows the least direct gap by 0.24 eV, and may move the onsets by as much."]}, "run_times": {"this_property": ["HSE06 single point with band energies (12 atoms, 25 k-points, bands at 3 k-points): 11 s on 16 vCPUs (Intel Xeon).", "r²SCAN single point with independent-particle optics (12 atoms, 100 k-points, 50-point k-mesh for the optics, 92 bands, k·p interpolation between the k-points): 23 s on 4 vCPUs (AMD EPYC).", "r²SCAN single point with independent-particle optics (12 atoms, 100 k-points, 1 k-point for the optics, 25 empty bands): 14 s on 4 vCPUs (Intel Xeon).", "Together these used 5.4 vCPU-minutes."]}}